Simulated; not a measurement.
{"formula": "La3CoGa3Sn2", "space_group": "P-62m", "property": "Mössbauer parameters", "of": {"nucleus": "119Sn"}, "method": {"name": "r²SCAN", "program": "dft", "known_error": "In our tests its isomer shifts missed 27 measured ones by 0.12 mm/s on average, and its splittings were typically a quarter off, and too large for tin(II)."}, "notes": ["The parameters are for atoms at rest. Velocities are for the γ ray of 23.87 keV. The splitting has the sign of eQVzz, for the excited level's tabulated quadrupole moment Q of −132 mb (Stone, IAEA, INDC(NDS)-0833, 2021).", "The hyperfine field rests on the calculated magnetic order, leaves out its orbital and dipolar parts, and isn't given as a value. At Sb in Pd₂MnSb it was 15% too large (Phys. Rev. C 13, OSTI 7362589).", "The isomer shift is against CaSnO₃ or SnO₂, from the density at the nucleus by a straight line that is fitted to the measured shifts of 27 sites. How well it ranks similar crystals hasn't been tested.", "Spin–orbit coupling is left out, which can move the gradients at and beside Sn. In our tests it moved some heavy elements' by next to nothing, and Bi's in Bi₂Se₃ by over half.", "The gradients are those of the magnetic state, whose order, uneven filling of the orbitals or slight distortion can give a site a gradient or an asymmetry that the structure's symmetry forbids.", "The remaining notes are on the crystal's structure and ground state.", "r²SCAN puts the magnetic metals Cr, Fe and Co too low in energy beside many of their compounds, so one that has been made can seem unstable, most of all where that element is among its competing phases.", "r²SCAN can give a metal moments that are too large, or that the real one lacks, and can choose the wrong order."], "values": {"sites": {"Sn": {"isomer_shift_mm_per_s": 2.04, "quadrupole_splitting_mm_per_s": 1.8, "Vzz_1e21_V_per_m2": -21.7, "asymmetry": 0, "Vzz_axis": "along c", "contact_hyperfine_field_T": null}}}, "structure": {"cell": {"a": 7.531, "c": 4.491}, "sites": [["La", "3f", 0.3742, 0, 0], ["Co", "1a", 0, 0, 0], ["Ga", "3g", 0.7893, 0, 0.5], ["Sn", "2d", "1/3", "2/3", 0.5]], "relaxed_in": "r²SCAN", "starting_structure": "a guess, made by putting other elements into a known structure and scaling its cell"}, "ground_state": {"method": "r²SCAN", "program": "dft", "energy_above_hull_meV_per_atom": 136, "magnetic_order": "ferromagnetic"}, "notes_on_the_results": {"notes": ["At Sn the calculation gives a contact hyperfine field of +8.6 T, counted as positive along the crystal's net spin moment.", "By Löwdin's projections, Sn's valence shell holds 1.32 s and 2.87 p electrons, of which the p orbital along the axis of Vzz holds 1.11 electrons, and the two across it 0.88 each on average. These counts move charge from anions to cations, so they compare only between sites with like neighbours, and to about 0.03 electron. In our tests such counts followed large changes of a gradient, but not always those of about 10%. In a few test crystals an s electron was worth about +3.6 mm/s of shift, and a p electron −0.4."]}, "run_times": {"this_property": ["r²SCAN single point with electric field gradients, 2 runs (9 atoms, spin-polarised): 73 s (1,134 k-points) and 2.0 min (2,178 k-points) on 16 vCPUs (AMD EPYC).", "r²SCAN single point (9 atoms, 528 k-points, spin-polarised): 2.6 min on 4 vCPUs (AMD EPYC).", "Together these used 62 vCPU-minutes."]}}